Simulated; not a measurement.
{"formula": "Sr8IrAg2", "space_group": "C2/m", "property": "Bader charges", "method": {"name": "r²SCAN+rVV10, with Bader's analysis of the density", "program": "our DFT code", "known_error": "In our tests on over 100 crystals, our DFT code's and VASP's mean charges of an element differed by 0.01 e in the median, and by about 0.3 e at most, in perchlorates, where our DFT code's match a calculation with all the electrons."}, "notes": ["Sites are numbered by element in the order of the structure's list, and are given only where an element's atoms differ by 0.05 e or more.", "A Bader charge is not an oxidation state: in a salt it's usually smaller, and in an alloy it also counts how the atoms share the space.", "Our own script averages the atoms' charges, and gives any maximum of the density on a bond between two like atoms of a non-metal or metalloid to those atoms.", "The values leave out spin–orbit coupling."], "caution": "Some of these results are doubtful; see the notes after them.", "structure": {"cell": {"a": 14.589, "b": 7.989, "c": 8.174, "beta": 90.75}, "sites": [["Sr", "4i", 0.1945, 0, 0.1073], ["Sr", "4i", 0.296, 0, 0.6044], ["Sr", "8j", 0.0419, 0.2465, 0.757], ["Ir", "2a", 0, 0, 0], ["Ag", "4i", 0.094, 0, 0.4531]], "relaxed_in": "r²SCAN+rVV10", "starting_structure": "a calculated one from the Alexandria database"}, "values": {"mean_charges_e": null}, "ground_state": {"method": "r²SCAN+rVV10", "program": "our DFT code", "energy_above_hull_meV_per_atom": 72, "magnetic_order": "ferromagnetic", "kind_of_order_is_decided_in_this_method": false}, "notes_on_the_results": {"notes": ["A run for this analysis departs from the ground state's: a moment differs by 0.63 μB. So one of the two isn't converged, or they are in different states. For that reason its figures, which follow, don't count as the crystal's values.", "Bader charges, in e, as each element's mean: Sr +0.77, Ir −2.70 and Ag −1.72.", "Where an element's atoms differ, their charges by site are: Sr1 +0.87, Sr2 +0.66 and Sr3 +0.77.", "The atoms' regions have mean volumes, in Å³, of: Sr 39.8, Ir 55.7 and Ag 51.1.", "The remaining notes are on the crystal's structure and ground state.", "The magnetic order is undecided, since no order with opposed spins was tried. DFT often gives a metal weak moments that the real one lacks, so this one's may not be real."]}, "run_times": {"this_property": ["Our DFT code, r²SCAN+rVV10 single point with Bader charges (11 atoms, 200 k-points, spin-polarised): 2.6 min on 16 vCPUs (AMD EPYC)."]}}